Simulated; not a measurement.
{"formula": "Ba2RhInN", "space_group": "P4/mmm", "property": "magnetic moments under pressure", "method": {"name": "r²SCAN+rVV10, from cells of slightly less and more volume with the shape and atoms relaxed, at 0 K", "program": "dft", "known_error": "In our tests of r²SCAN on three strongly magnetic metals, the net moment's fall with pressure was within 12% of the measured one in two of them, but three times too small in YFe₂, and in 29 crystals whose d ln m/d ln V was 1 or more, another meta-GGA found no magnetic order in half, and typically differed by a factor of two in the rest."}, "caution": "Some of these results are doubtful; see the notes after them.", "values": {"log_moment_slope_with_log_volume": 5.53, "hydrostatic_bulk_modulus_GPa": 50.3}, "structure": {"cell": {"a": 5.918, "c": 3.77}, "sites": [["Ba", "2e", 0, 0.5, 0.5], ["Rh", "1a", 0, 0, 0], ["In", "1c", 0.5, 0.5, 0], ["N", "1b", 0, 0, 0.5]], "relaxed_in": "r²SCAN+rVV10", "starting_structure": "a calculated one from the Alexandria database"}, "ground_state": {"method": "r²SCAN+rVV10", "program": "dft", "energy_above_hull_meV_per_atom": 106, "magnetic_order": "antiferromagnetic"}, "notes_on_the_results": {"notes": ["With 2% less and more volume (steps of 0.02 in ln V), and the shape and atoms relaxed, in the same magnetic order, the pressure changes by +1.05 and −0.96 GPa, which is a bulk modulus of 50.3 GPa. Each 1% of volume changes a by 0.46% and c by 0.09%.", "The integral of the spin density's size, which is 0.10 μB per atom, changes by −10.57% when squeezed and by +11.56% when stretched, so d ln m/d ln V is 5.53.", "In this method a strain lowers the structure's energy, so it is mechanically unstable, and these results are for it with its symmetry kept.", "The remaining notes are on the crystal's structure and ground state.", "Only some starts reach its moments, and DFT often gives such a metal moments that the real one lacks, so this one's may not be real."]}, "run_times": {"this_property": ["r²SCAN+rVV10 relaxation in a fixed cell, 6 runs (10 atoms, 360 k-points, spin-polarised, 1 step): 35 to 88 s each on 16 vCPUs (Intel Xeon), summing to 5.7 min."]}}